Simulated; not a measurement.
{"formula": "CsYCdSe3", "space_group": "Cmcm", "property": "an insulator's quasiparticle gap, as photoemission measures it", "method": {"name": "a repeat of G₀W₀, starting from the crystal as relaxed in r²SCAN+rVV10", "program": "VASP 6.6.1", "settings": {"start": "r²SCAN"}, "as_run": ["G₀W₀ was repeated only on a coarser k-mesh and with the smaller bases, with no estimate of the repeat's own error. The corrections for finer meshes and for the largest basis are our DFT code's in both results, and are unchecked."], "by_quantity": ["band gap, least direct gap: G₀W₀ from r²SCAN"], "the_first_calculation_in_general": "One step of many-body perturbation theory corrects a starting functional's band edges for screened exchange and correlation. Excitons, phonons and spin–orbit coupling, which usually lower absorption edges, are left out. Started from r²SCAN it averaged 0.1 eV above 24 simple solids' measured gaps, and started from HSE06 0.3, scattering by 0.2. From r²SCAN, shallow filled d levels left gaps too narrow, by 1.4 eV in CuCl and 0.5 in ZnO, probably partly because our basis is incomplete. Our DFT code calculates the quasiparticle levels. Our own scripts extrapolate them in plane waves and k-points, interpolate the corrections onto the crystal's denser bands, and for heavy atoms may estimate spin–orbit coupling from its effect in r²SCAN."}, "notes": ["VASP repeated G₀W₀ from r²SCAN on the ground state's structure, with its own PAW files, on 4 k-points. VASP also repeated the runs that extrapolate the basis, up to a cutoff of 165 eV in the screening, on a coarse mesh. The corrections for finer meshes and higher cutoffs are our DFT code's."], "caution": "Some of these results are doubtful; see the notes after them.", "structure": {"cell": {"a": 4.247, "b": 15.82, "c": 11.094}, "sites": [["Cs", "4c", 0, 0.2571, 0.25], ["Y", "4a", 0, 0, 0], ["Cd", "4c", 0, 0.5431, 0.25], ["Se", "4c", 0, 0.9407, 0.25], ["Se", "8f", 0, 0.379, 0.5444]], "relaxed_in": "r²SCAN+rVV10", "starting_structure": "a measured one from the Crystallography Open Database"}, "values": {"band_gap_by_G₀W₀_from_r²SCAN_in_eV": 3.78, "least_direct_gap_by_G₀W₀_from_r²SCAN_in_eV": 3.78, "excess_of_the_least_direct_gap_over_the_band_gap_by_G₀W₀_from_r²SCAN_in_eV": 0}, "notes_on_the_results": {"notes": ["Band gap by G₀W₀: 3.78 eV with VASP's runs in place of those of our DFT code, against 3.74 from our DFT code alone.", "G₀W₀ was repeated only on a coarser k-mesh and with the smaller bases, with no estimate of the repeat's own error. The corrections for finer meshes and for the largest basis are our DFT code's in both results, and are unchecked."]}, "run_times": {"this_calculation": ["VASP, G₀W₀@r²SCAN quasiparticle energies with their ground state, 2 runs (12 atoms, 4 k-points): 22 min (1,024 bands, 105 eV screening cutoff) and 22 min (960 bands, 100 eV screening cutoff) on 16 vCPUs (AMD EPYC).", "VASP, G₀W₀@r²SCAN quasiparticle energies with their ground state (12 atoms, 4 k-points, 1,920 bands, 165 eV screening cutoff): 26 min on 60 vCPUs (Intel Xeon).", "Together these used 38 vCPU-hours."]}}